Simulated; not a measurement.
{"material": "Si₀.₃₇₅Ge₀.₅₃₁₂₅Sn₀.₀₉₃₇₅/Ge on Ge(110)", "family": "junctions of silicon, germanium and tin", "design": {"substrate": "Ge", "face": "110", "first": "Si0.375Ge0.53125Sn0.09375", "second": "Ge"}, "junction": "Si₀.₃₇₅Ge₀.₅₃₁₂₅Sn₀.₀₉₃₇₅/Ge on Ge(110)", "substrate": "Ge", "face": "110", "method": "VASP. Each layer is strained to the substrate's lattice and relaxed in r²SCAN+rVV10. Its band edges are HSE06's, plus the shift that spin–orbit coupling gives the valence edge in r²SCAN. A superlattice of the two, relaxed in r²SCAN, lines them up. An alloy's conduction edge is the centre of its lowest unfolded valley. Its valence edge comes from the centre of its cell's three top levels, split again by the standard three-band formula, with its parents' calculated splitting under this strain and the cell's own strength of spin–orbit coupling.", "check_against_measurements": {"summary": "Against 19 measured junctions on (001), the barrier for holes missed by 0.10 eV on average, which passed narrowly. Most were measured by only one laboratory each, 17 have pure silicon as one side, and only three differ in tin, by up to 10%. The four barriers for electrons all join silicon to alloys with at most 35% germanium, so those in germanium-rich or tin alloys are unchecked, as are junctions of germanium with its tin alloys, the (110) face and the gaps.", "properties": {"barrier for holes": {"bar": "met", "least_change_taken_as_resolved": "0.2 eV"}, "barrier for electrons": {"bar": "missed, with only four measured junctions against the six needed, though those were 0.05 eV off on average", "least_change_taken_as_resolved": "0.2 eV"}}}, "limits": "The atoms are at rest and the interfaces abrupt. Each layer is taken as coherent and uniform, whether or not it could be grown so. This method's gaps are mostly too small, by up to about 0.3 eV in cubic III–V compounds, 0.5 in cubic II–VI ones and 0.9 in ZnO, so it can close a narrow gap that is really open. Against the centre of the top levels in cells of 256 atoms, in r²SCAN without spin–orbit coupling, an alloy's valence edge was mostly within 0.04 eV, but up to 0.12 too low in alloys of very unlike anions, whose highest, partly localised level lay up to 0.18 above it. The small cell also mixes the valleys, so the conduction edge can lie 0.3 eV above the cell's lowest level, and is then uncertain by about 0.1.", "definition": "A barrier is the step in energy that a carrier meets in passing from the first layer into the second, as the mean of the superlattice's two interfaces. For electrons it is the second layer's conduction edge less the first's, and for holes the first layer's valence edge less the second's.", "barriers_eV": {"HSE06": {"electrons": 0.056, "holes": -0.133}, "HSE06 with spin–orbit coupling": {"electrons": 0.056, "holes": -0.137}}, "alignment_as_calculated": "of type II, with electrons in the first layer and holes in the second, whose edges lie 0.66 eV apart, though its smaller barrier is near enough to zero for the method's error to change the type", "first_layer": {"material": "Si0.375Ge0.53125Sn0.09375", "cell": "one special quasirandom structure of 32 atoms", "unstrained_a_by_Vegards_law_A": 5.651, "mean_strain_in_plane_percent": -0.02, "strain_along_growth_axis_percent": -0.18, "mean_tensile_stress_in_plane_GPa": 0.1, "mean_bond_lengths_A": {"Ge–Ge": 2.455, "Ge–Sn": 2.571, "Si–Ge": 2.413, "Si–Si": 2.384, "Si–Sn": 2.532, "Sn–Sn": 2.696}, "band_gap_eV": {"HSE06": 0.888, "HSE06 with spin–orbit coupling": 0.797}, "HSE06_valleys_above_conduction_edge_eV": {"Δ": [0.05, 0.06, 0.0], "X": [0.14, 0.13, 0.07], "L": [0.2, 0.2, 0.15, 0.22], "Γ": [0.73]}, "splitting_of_top_two_valence_bands_from_its_parents_under_this_strain_eV": 0.002, "small_cells_own_highest_level_above_the_valence_edge_eV": 0.061, "structure_before_relaxing": {"cell_A": [[7.99, 0.0, 0.0], [0.0, 11.3, 0.0], [0.0, 0.0, 7.993]], "symbols": ["Ge", "Ge", "Sn", "Ge", "Si", "Ge", "Ge", "Ge", "Si", "Si", "Si", "Ge", "Si", "Ge", "Si", "Si", "Ge", "Si", "Ge", "Ge", "Ge", "Ge", "Ge", "Si", "Ge", "Sn", "Ge", "Si", "Sn", "Si", "Ge", "Si"], "positions_A": [[0.0, 0.0, 0.999], [0.0, 1.412, 2.997], [1.998, 2.825, 2.997], [1.998, 4.238, 0.999], [0.0, 0.0, 4.995], [0.0, 1.412, 6.994], [1.998, 2.825, 6.994], [1.998, 4.238, 4.995], [0.0, 5.65, 0.999], [0.0, 7.062, 2.997], [1.998, 8.475, 2.997], [1.998, 9.888, 0.999], [0.0, 5.65, 4.995], [0.0, 7.062, 6.994], [1.998, 8.475, 6.994], [1.998, 9.888, 4.995], [3.995, 0.0, 0.999], [3.995, 1.412, 2.997], [5.993, 2.825, 2.997], [5.993, 4.238, 0.999], [3.995, 0.0, 4.995], [3.995, 1.412, 6.994], [5.993, 2.825, 6.994], [5.993, 4.238, 4.995], [3.995, 5.65, 0.999], [3.995, 7.062, 2.997], [5.993, 8.475, 2.997], [5.993, 9.888, 0.999], [3.995, 5.65, 4.995], [3.995, 7.062, 6.994], [5.993, 8.475, 6.994], [5.993, 9.888, 4.995]]}, "structure_after_relaxing": {"cell_A": [[7.99, 0.0, 0.0], [0.0, 11.3, 0.0], [0.0, 0.0, 7.978]], "symbols": ["Ge", "Ge", "Sn", "Ge", "Si", "Ge", "Ge", "Ge", "Si", "Si", "Si", "Ge", "Si", "Ge", "Si", "Si", "Ge", "Si", "Ge", "Ge", "Ge", "Ge", "Ge", "Si", "Ge", "Sn", "Ge", "Si", "Sn", "Si", "Ge", "Si"], "positions_A": [[-0.04, -0.038, 0.964], [-0.082, 1.27, 3.013], [2.005, 2.781, 2.973], [1.954, 4.324, 0.899], [-0.008, -0.066, 5.023], [-0.002, 1.35, 6.962], [1.95, 2.79, 6.991], [1.857, 4.248, 5.075], [-0.007, 5.719, 1.008], [0.014, 7.063, 2.999], [1.852, 8.557, 3.02], [1.962, 9.874, 0.994], [-0.042, 5.682, 4.973], [-0.006, 7.076, 6.974], [1.992, 8.49, 6.967], [1.953, 9.875, 5.002], [4.035, -0.034, 1.016], [4.095, 1.331, 3.003], [6.003, 2.795, 3.006], [6.04, 4.252, 0.98], [4.006, -0.062, 4.972], [4.004, 1.412, 6.973], [6.049, 2.809, 6.957], [6.126, 4.173, 4.988], [4.006, 5.652, 0.865], [3.976, 7.18, 2.92], [6.134, 8.587, 2.991], [6.022, 9.894, 0.978], [4.033, 5.599, 5.102], [3.983, 7.198, 7.044], [5.983, 8.519, 6.995], [6.034, 9.898, 5.018]]}}, "second_layer": {"material": "Ge", "cell": "four atoms", "unstrained_a_by_Vegards_law_A": 5.65, "mean_strain_in_plane_percent": 0.0, "strain_along_growth_axis_percent": -0.0, "mean_tensile_stress_in_plane_GPa": -0.1, "mean_bond_lengths_A": {"Ge–Ge": 2.447}, "band_gap_eV": {"HSE06": 0.812, "HSE06 with spin–orbit coupling": 0.716}, "HSE06_valleys_above_conduction_edge_eV": {"L": [-0.0, -0.0, 0.0, 0.0], "Γ": [0.09], "Δ": [0.24, 0.24, 0.24], "X": [0.44, 0.44, 0.44]}, "r2SCAN_splitting_of_top_two_valence_bands_eV": 0.0, "structure_before_relaxing": {"cell_A": [[3.995, 0.0, 0.0], [0.0, 5.65, 0.0], [0.0, 0.0, 3.995]], "symbols": ["Ge", "Ge", "Ge", "Ge"], "positions_A": [[0.0, 0.0, 0.999], [0.0, 1.412, 2.996], [1.998, 2.825, 2.996], [1.998, 4.238, 0.999]]}, "structure_after_relaxing": {"cell_A": [[3.995, 0.0, 0.0], [0.0, 5.65, 0.0], [0.0, 0.0, 3.995]], "symbols": ["Ge", "Ge", "Ge", "Ge"], "positions_A": [[0.0, 0.0, 0.999], [0.0, 1.412, 2.996], [1.998, 2.825, 2.996], [1.998, 4.238, 0.999]]}}, "superlattice_before_relaxing": {"cell_A": [[7.99, 0.0, 0.0], [0.0, 11.3, 0.0], [0.0, 0.0, 31.936]], "symbols": ["Ge", "Ge", "Sn", "Ge", "Si", "Ge", "Ge", "Ge", "Si", "Si", "Si", "Ge", "Si", "Ge", "Si", "Si", "Ge", "Si", "Ge", "Ge", "Ge", "Ge", "Ge", "Si", "Ge", "Sn", "Ge", "Si", "Sn", "Si", "Ge", "Si", "Ge", "Ge", "Sn", "Ge", "Si", "Ge", "Ge", "Ge", "Si", "Si", "Si", "Ge", "Si", "Ge", "Si", "Si", "Ge", "Si", "Ge", "Ge", "Ge", "Ge", "Ge", "Si", "Ge", "Sn", "Ge", "Si", "Sn", "Si", "Ge", "Si", "Ge", "Ge", "Ge", "Ge", "Ge", "Ge", "Ge", "Ge", "Ge", "Ge", "Ge", "Ge", "Ge", "Ge", "Ge", "Ge", "Ge", "Ge", "Ge", "Ge", "Ge", "Ge", "Ge", "Ge", "Ge", "Ge", "Ge", "Ge", "Ge", "Ge", "Ge", "Ge", "Ge", "Ge", "Ge", "Ge", "Ge", "Ge", "Ge", "Ge", "Ge", "Ge", "Ge", "Ge", "Ge", "Ge", "Ge", "Ge", "Ge", "Ge", "Ge", "Ge", "Ge", "Ge", "Ge", "Ge", "Ge", "Ge", "Ge", "Ge", "Ge", "Ge", "Ge", "Ge"], "positions_A": [[7.95, 11.262, 0.964], [7.909, 1.27, 3.013], [2.005, 2.781, 2.973], [1.954, 4.324, 0.899], [7.982, 11.234, 5.023], [7.989, 1.35, 6.962], [1.95, 2.79, 6.991], [1.857, 4.248, 5.075], [7.984, 5.719, 1.008], [0.014, 7.063, 2.999], [1.852, 8.557, 3.02], [1.962, 9.874, 0.994], [7.948, 5.682, 4.973], [7.985, 7.076, 6.974], [1.992, 8.49, 6.967], [1.953, 9.875, 5.002], [4.035, 11.266, 1.016], [4.095, 1.331, 3.003], [6.003, 2.795, 3.006], [6.04, 4.252, 0.98], [4.006, 11.238, 4.972], [4.004, 1.412, 6.973], [6.049, 2.809, 6.957], [6.126, 4.173, 4.988], [4.006, 5.652, 0.865], [3.976, 7.18, 2.92], [6.134, 8.587, 2.991], [6.022, 9.894, 0.978], [4.033, 5.599, 5.102], [3.983, 7.198, 7.044], [5.983, 8.519, 6.995], [6.034, 9.898, 5.018], [7.95, 11.262, 8.941], [7.909, 1.27, 10.991], [2.005, 2.781, 10.951], [1.954, 4.324, 8.877], [7.982, 11.234, 13.0], [7.989, 1.35, 14.94], [1.95, 2.79, 14.969], [1.857, 4.248, 13.053], [7.984, 5.719, 8.985], [0.014, 7.063, 10.977], [1.852, 8.557, 10.997], [1.962, 9.874, 8.971], [7.948, 5.682, 12.951], [7.985, 7.076, 14.952], [1.992, 8.49, 14.945], [1.953, 9.875, 12.979], [4.035, 11.266, 8.994], [4.095, 1.331, 10.98], [6.003, 2.795, 10.984], [6.04, 4.252, 8.958], [4.006, 11.238, 12.95], [4.004, 1.412, 14.951], [6.049, 2.809, 14.934], [6.126, 4.173, 12.965], [4.006, 5.652, 8.843], [3.976, 7.18, 10.897], [6.134, 8.587, 10.968], [6.022, 9.894, 8.956], [4.033, 5.599, 13.08], [3.983, 7.198, 15.021], [5.983, 8.519, 14.973], [6.034, 9.898, 12.996], [7.99, 0.0, 16.954], [7.99, 1.412, 18.952], [1.998, 2.825, 18.952], [1.998, 4.238, 16.954], [7.99, 0.0, 20.949], [7.99, 1.412, 22.947], [1.998, 2.825, 22.947], [1.998, 4.238, 20.949], [7.99, 0.0, 24.944], [7.99, 1.412, 26.942], [1.998, 2.825, 26.942], [1.998, 4.238, 24.944], [7.99, 0.0, 28.94], [7.99, 1.412, 30.937], [1.998, 2.825, 30.937], [1.998, 4.238, 28.94], [7.99, 5.65, 16.954], [7.99, 7.062, 18.952], [1.998, 8.475, 18.952], [1.998, 9.888, 16.954], [7.99, 5.65, 20.949], [7.99, 7.062, 22.947], [1.998, 8.475, 22.947], [1.998, 9.888, 20.949], [7.99, 5.65, 24.944], [7.99, 7.062, 26.942], [1.998, 8.475, 26.942], [1.998, 9.888, 24.944], [7.99, 5.65, 28.94], [7.99, 7.062, 30.937], [1.998, 8.475, 30.937], [1.998, 9.888, 28.94], [3.995, 0.0, 16.954], [3.995, 1.412, 18.952], [5.993, 2.825, 18.952], [5.993, 4.238, 16.954], [3.995, 0.0, 20.949], [3.995, 1.412, 22.947], [5.993, 2.825, 22.947], [5.993, 4.238, 20.949], [3.995, 0.0, 24.944], [3.995, 1.412, 26.942], [5.993, 2.825, 26.942], [5.993, 4.238, 24.944], [3.995, 0.0, 28.94], [3.995, 1.412, 30.937], [5.993, 2.825, 30.937], [5.993, 4.238, 28.94], [3.995, 5.65, 16.954], [3.995, 7.062, 18.952], [5.993, 8.475, 18.952], [5.993, 9.888, 16.954], [3.995, 5.65, 20.949], [3.995, 7.062, 22.947], [5.993, 8.475, 22.947], [5.993, 9.888, 20.949], [3.995, 5.65, 24.944], [3.995, 7.062, 26.942], [5.993, 8.475, 26.942], [5.993, 9.888, 24.944], [3.995, 5.65, 28.94], [3.995, 7.062, 30.937], [5.993, 8.475, 30.937], [5.993, 9.888, 28.94]]}, "superlattice_after_relaxing": {"cell_A": [[7.99, 0.0, 0.0], [0.0, 11.3, 0.0], [0.0, 0.0, 31.936]], "symbols": ["Ge", "Ge", "Sn", "Ge", "Si", "Ge", "Ge", "Ge", "Si", "Si", "Si", "Ge", "Si", "Ge", "Si", "Si", "Ge", "Si", "Ge", "Ge", "Ge", "Ge", "Ge", "Si", "Ge", "Sn", "Ge", "Si", "Sn", "Si", "Ge", "Si", "Ge", "Ge", "Sn", "Ge", "Si", "Ge", "Ge", "Ge", "Si", "Si", "Si", "Ge", "Si", "Ge", "Si", "Si", "Ge", "Si", "Ge", "Ge", "Ge", "Ge", "Ge", "Si", "Ge", "Sn", "Ge", "Si", "Sn", "Si", "Ge", "Si", "Ge", "Ge", "Ge", "Ge", "Ge", "Ge", "Ge", "Ge", "Ge", "Ge", "Ge", "Ge", "Ge", "Ge", "Ge", "Ge", "Ge", "Ge", "Ge", "Ge", "Ge", "Ge", "Ge", "Ge", "Ge", "Ge", "Ge", "Ge", "Ge", "Ge", "Ge", "Ge", "Ge", "Ge", "Ge", "Ge", "Ge", "Ge", "Ge", "Ge", "Ge", "Ge", "Ge", "Ge", "Ge", "Ge", "Ge", "Ge", "Ge", "Ge", "Ge", "Ge", "Ge", "Ge", "Ge", "Ge", "Ge", "Ge", "Ge", "Ge", "Ge", "Ge", "Ge", "Ge"], "positions_A": [[7.946, 11.28, 0.942], [7.907, 1.247, 3.025], [2.002, 2.76, 2.963], [1.948, 4.314, 0.889], [7.985, 11.217, 5.035], [7.991, 1.343, 6.967], [1.955, 2.785, 6.992], [1.861, 4.24, 5.066], [7.98, 5.704, 1.051], [0.016, 7.055, 3.025], [1.847, 8.553, 3.05], [1.967, 9.896, 1.056], [7.952, 5.675, 4.988], [7.99, 7.068, 6.98], [1.997, 8.478, 6.979], [1.957, 9.862, 5.026], [4.043, 11.259, 1.056], [4.103, 1.325, 3.031], [6.012, 2.778, 3.043], [6.049, 4.231, 1.029], [4.007, 11.226, 4.987], [4.007, 1.405, 6.977], [6.049, 2.804, 6.965], [6.129, 4.172, 5.004], [4.016, 5.599, 0.852], [3.976, 7.187, 2.877], [6.142, 8.584, 2.995], [6.022, 9.881, 0.977], [4.035, 5.603, 5.078], [3.985, 7.184, 7.047], [5.985, 8.506, 6.998], [6.035, 9.887, 5.026], [7.953, 11.255, 8.948], [7.909, 1.268, 10.998], [2.01, 2.778, 10.976], [1.956, 4.313, 8.888], [7.98, 11.229, 13.005], [7.987, 1.332, 14.962], [1.957, 2.778, 15.005], [1.854, 4.246, 13.087], [7.987, 5.707, 8.98], [0.016, 7.052, 10.957], [1.852, 8.544, 10.986], [1.967, 9.865, 8.972], [7.95, 5.677, 12.923], [7.998, 7.082, 14.894], [1.994, 8.496, 14.902], [1.952, 9.873, 12.949], [4.038, 11.259, 8.99], [4.098, 1.326, 10.967], [6.002, 2.792, 10.983], [6.043, 4.247, 8.962], [4.007, 11.222, 12.917], [3.999, 1.409, 14.892], [6.037, 2.798, 14.92], [6.13, 4.168, 12.961], [4.007, 5.645, 8.861], [3.975, 7.161, 10.938], [6.135, 8.571, 10.961], [6.022, 9.884, 8.955], [4.036, 5.592, 13.145], [3.97, 7.198, 15.096], [5.983, 8.505, 14.951], [6.034, 9.886, 12.98], [7.993, -0.02, 16.978], [7.991, 1.437, 18.94], [2.0, 2.848, 18.959], [1.999, 4.247, 16.959], [7.986, 0.017, 20.936], [7.988, 1.417, 22.942], [1.993, 2.831, 22.945], [1.995, 4.247, 20.957], [7.988, 0.007, 24.939], [7.992, 1.415, 26.936], [1.994, 2.831, 26.922], [1.995, 4.247, 24.934], [7.993, 0.0, 28.932], [7.989, 1.423, 30.914], [1.988, 2.832, 30.898], [2.001, 4.242, 28.909], [7.993, 5.666, 16.909], [7.988, 7.069, 18.925], [2.003, 8.477, 18.922], [1.991, 9.865, 16.893], [7.987, 5.66, 20.935], [7.987, 7.072, 22.942], [1.995, 8.488, 22.934], [1.993, 9.899, 20.923], [7.988, 5.663, 24.95], [7.989, 7.071, 26.962], [1.999, 8.486, 26.952], [1.994, 9.895, 24.944], [7.99, 5.657, 28.97], [7.976, 7.058, 30.996], [1.999, 8.467, 30.983], [1.999, 9.885, 28.971], [3.986, 0.008, 16.914], [3.987, 1.421, 18.923], [5.983, 2.847, 18.914], [5.984, 4.26, 16.901], [3.994, 0.013, 20.933], [3.993, 1.419, 22.943], [5.993, 2.832, 22.938], [5.99, 4.241, 20.934], [3.994, 0.007, 24.948], [3.992, 1.417, 26.954], [5.994, 2.829, 26.944], [5.992, 4.244, 24.941], [3.993, 0.015, 28.972], [3.999, 1.415, 30.994], [6.005, 2.835, 30.948], [5.989, 4.245, 28.942], [3.984, 5.702, 16.962], [3.992, 7.056, 18.983], [5.982, 8.476, 18.948], [5.991, 9.902, 16.959], [3.993, 5.653, 20.967], [3.994, 7.076, 22.944], [5.991, 8.489, 22.944], [5.992, 9.898, 20.941], [3.994, 5.659, 24.928], [3.995, 7.074, 26.91], [5.991, 8.487, 26.95], [5.993, 9.895, 24.947], [3.995, 5.66, 28.885], [4.01, 7.067, 30.864], [5.993, 8.492, 30.96], [5.992, 9.899, 28.954]]}, "run_times": ["r²SCAN+rVV10 relaxation of a strained layer in VASP, 2 runs (4 to 32 atoms): 65 to 2,061 s each on 16 vCPUs (AMD EPYC, Intel Xeon).", "r²SCAN and HSE06 levels of a strained layer in VASP, 2 runs (4 to 32 atoms): 246 to 2,447 s each on 16 vCPUs (AMD EPYC, Intel Xeon).", "r²SCAN levels of a strained layer, without and with spin–orbit coupling, in VASP, 2 runs (4 to 32 atoms): 62 to 561 s each on 16 vCPUs (AMD EPYC, Intel Xeon).", "r²SCAN relaxation of the superlattice in VASP (128 atoms): 2,500 s on 60 vCPUs (Intel Xeon)."]}